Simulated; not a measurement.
{"formula": "CaYPd2", "space_group": "P4/mmm", "property": "Bader charges", "method": {"name": "r²SCAN, with Bader's analysis of the density", "program": "our DFT code", "known_error": "In our tests on over 100 crystals, our DFT code's and VASP's mean charges of an element differed by 0.01 e in the median, and by about 0.3 e at most, in perchlorates, where our DFT code's match a calculation with all the electrons."}, "notes": ["A Bader charge is not an oxidation state: in a salt it's usually smaller, and in an alloy it also counts how the atoms share the space.", "Our own script averages the atoms' charges, and gives any maximum of the density on a bond between two like atoms of a non-metal or metalloid to those atoms.", "Electrons between the atoms, as in an electride, count as an atom's unless the density has a maximum there."], "caution": "The crystal's structure or ground state is in some doubt; see the notes after the results.", "structure": {"cell": {"a": 4.948, "c": 3.481}, "sites": [["Ca", "1a", 0, 0, 0], ["Y", "1c", 0.5, 0.5, 0], ["Pd", "2e", 0, 0.5, 0.5]], "relaxed_in": "r²SCAN", "starting_structure": "a calculated one from the Alexandria database"}, "values": {"mean_charges_e": {"Ca": 1.33, "Y": 1.64, "Pd": -1.48}, "mean_basin_volumes_Å3": {"Ca": 13.1, "Y": 15.9, "Pd": 28.1}}, "ground_state": {"method": "r²SCAN", "program": "our DFT code", "energy_above_hull_meV_per_atom": 26, "magnetic_order": "none"}, "notes_on_the_results": {"notes": ["The remaining notes are on the crystal's structure and ground state.", "The crystal lies 26 meV per atom above another structure of this formula, one from Alexandria in space group P4/mmm too but with its atoms arranged differently."]}, "run_times": {"this_property": ["Our DFT code, r²SCAN single point with Bader charges (4 atoms, 2,560 k-points): 14 s on 4 vCPUs (AMD EPYC)."]}}